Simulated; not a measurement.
{"formula": "Pt6AgZn", "space_group": "P4/mmm", "property": "orbital make-up of the electronic states", "method": {"name": "r²SCAN, with Löwdin's projections of the states", "program": "our DFT code", "known_error": "In our tests on 61 crystals, our DFT code and VASP agreed within 0.05 eV on a centre and 1 point on a share nine times in ten, but another choice of orbitals often changes a share by 10 to 60% of itself, and typically moves a centre by 0.1 eV, or by 0.3 for an early metal's d and 0.7 for a metal's p."}, "notes": ["Our DFT code projects the states on free atoms' orbitals, made orthogonal by Löwdin's method, and our own script averages over energy, so counts and shares are approximate.", "A shell's centre is the mean energy of the middle 80% of its filled states, over all its element's atoms, and its marks are the means around their 10% and 90% points. Its count includes its share of the bonds, so a formally empty shell has one too.", "In our tests against measurement (in arXiv:1505.05245 and arXiv:2007.11150), r²SCAN put the d states of Zn and Cd 1.6 to 3.2 eV too high.", "Energies are from the Fermi level, and states are counted down to −12 eV, or −17 for Zn 3d. A shell may have gaps between its marks, so its centre is a mean and needn't be a level. Weight in a distant band can pull a mark far out, and the centre too.", "Densities of states are of both spins, and are converged to about 5%, except beside narrow peaks and in dips. Those at the Fermi level are averaged over about 0.1 eV, so beside a steep edge they take in its tail.", "The rest of the states lies in shells that aren't named, such as most elements' outer s, or in no orbital, as between the atoms. Most metals' empty p shells aren't projected on, so their neighbours' counts and shares take in part of that weight.", "These states are calculated without spin–orbit coupling, which would split Pt 5d."], "structure": {"cell": {"a": 3.937, "c": 7.85}, "sites": [["Pt", "1a", 0, 0, 0], ["Pt", "1b", 0, 0, 0.5], ["Pt", "4i", 0, 0.5, 0.258], ["Ag", "1c", 0.5, 0.5, 0], ["Zn", "1d", 0.5, 0.5, 0.5]], "relaxed_in": "r²SCAN", "starting_structure": "a calculated one from the Alexandria database"}, "values": {"filled_shells": {"Pt 5d": {"electrons_per_atom": 9.0, "centre_eV": -3.23, "lower_mark_eV": -5.9, "upper_mark_eV": -0.9}, "Ag 4d": {"electrons_per_atom": 9.8, "centre_eV": -4.56, "lower_mark_eV": -6.1, "upper_mark_eV": -1.9}, "Zn 3d": {"electrons_per_atom": 10.0, "centre_eV": -7.25, "lower_mark_eV": -7.5, "upper_mark_eV": -5.9}}, "states_at_the_fermi_level_per_eV_per_atom": 0.79, "mean_states_per_eV_per_atom_in_ranges_from_the_fermi_level": {"−1.5 to 0 eV": 1.15, "−0.3 to 0 eV": 0.68, "0 to 0.3 eV": 0.85, "0 to 1.5 eV": 0.42}, "shares_at_the_fermi_level_percent": {"Pt 5d": 85, "Ag 4d": 2, "the rest": 13}, "states_at_the_fermi_level_per_eV_per_atom_of_its_element": {"Pt 5d": 0.89, "Ag 4d": 0.11, "Zn 3d": 0.007}}, "ground_state": {"method": "r²SCAN", "program": "our DFT code", "energy_above_hull_meV_per_atom": 36, "magnetic_order": "none"}, "notes_on_the_results": {"notes": ["Within 1.5 eV of the Fermi level the density of states, per eV and atom and averaged over about 0.1 eV, is highest (2.03) at −1.35 eV. It stays above half of that from −2.28 to −0.78 eV, which reaches beyond those 1.5 eV. Within 1.5 eV of the Fermi level it is lowest (0.13) at the upper end of that range."]}, "run_times": {"this_property": ["Our DFT code, r²SCAN single point with density of states (8 atoms, 405 k-points, 2,601-point k-mesh for the density of states): 16 s on 16 vCPUs (AMD EPYC)."]}}